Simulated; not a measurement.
{"material": "amorphous Hf₉₃Al₇ oxynitride with 50% N", "nominal_atomic_percent": {"Al": 2.72, "Hf": 36.16, "N": 30.56, "O": 30.56}, "how_its_cells_were_made": "The learned potential PET-MAD-S 1.6 cooled 6 melts of about 100 atoms (starting temperature 4400 to 4500 K) at 98 to 99 K/ps, with its pressure corrected to DFT's, to 45% of their starting temperature, and then to 300 K in a few ps. VASP, in r²SCAN+rVV10 without spin, then relaxed each glass's atoms and volume at 0 K. Springs kept the hot anions from pairing. So fast a quench leaves more disorder than a real glass has, and the composition may really crystallise or unmix.", "remarks": ["Some of these results are doubtful; see the notes after them."], "cells": 5, "density": {"method": "The volume that VASP's r²SCAN+rVV10 gave after the learned potential's quench.", "known_error": "It was 4% from the measured density (root mean square) in 45 oxide glasses and dense films.", "g_per_cm3": 9.76}, "thermal_conductivity": {"method": "Calculated by the harmonic theory of Allen and Feldman, in r²SCAN+rVV10 without spin, by our plane-wave PAW DFT code. That relaxed each cell's atoms again at its volume, to 0.003 eV/Å, and found its force constants by perturbation theory, at 500 eV and Γ. They were interpolated to 4×4×4 wavevectors, with the long-ranged forces of the Born charges. A mode's diffusivity sums its couplings to the others by the heat flux, and we gave that sum's delta function a Gaussian's standard deviation of 1.1 to 1.2 meV, which is four spacings of the lower half of the modes. The modes have Bose–Einstein statistics, and the structure is frozen at every temperature. Anharmonicity, the long free paths of sound waves, any electrons' heat and a film's interfaces are left out.", "known_error": "It usually reads low, and it failed its check on films. For about 55 bulk oxide glasses at room temperature, it gave a median 0.8 of the measured value, and 0.65 to 1.1 for eight in ten. About a quarter of those were measured as diffusivities, which we multiplied by our own heat capacities. For 19 oxide and nitride films the median was 0.8 too, but that range was 0.5 to 1.6, and it predicted the changes between one laboratory's films no better than assuming none. In–Zn and In–Ga–Zn oxides read 0.45 to 0.75, and no oxide of Hf or Zr could be checked. Other temperatures are nearly unchecked, and the cold values can be much lower still, as Si₃N₄'s was at 100 K.", "numerical_tests": "In tests on three to fourteen oxide cells each, other k-points, a higher cutoff or HSE06 moved the value at 300 K by under 2%. Twice the atoms moved Al₂O₃'s by 2%, and SiO₂'s by −1 ± 8%. VASP's force constants, with our own sum, agreed within 3% in two cells.", "cautions": ["Some of these results are doubtful; see the notes after them."], "at_300_k_w_per_m_k": 0.805, "its_standard_error_over_the_cells": 0.01, "by_cell_at_300_k_w_per_m_k": {"1": 0.756, "2": 0.827, "3": 0.787, "4": 0.822, "5": 0.835}, "thermal_diffusivity_at_300_k_mm2_per_s": 0.329, "by_temperature_w_per_m_k": {"100 K": 0.402, "150 K": 0.544, "200 K": 0.658, "250 K": 0.743, "300 K": 0.805, "400 K": 0.885, "500 K": 0.93, "600 K": 0.957}, "notes_on_the_results": {"cautions": ["In cell 5, the Bragg reflections are near or over our limit for a glass, so there may be some crystalline order."]}}, "minimum_thermal_conductivity": {"method": "Cahill and Pohl's formula, for comparison, with the speeds of sound from Voigt's averages of VASP's r²SCAN+rVV10 elastic constants. For those a learned potential proposed how the ions follow a strain.", "known_error": "For about 75 oxides and nitrides, the value at 300 K was a median 1.0 times the measured one, and 0.7 to 1.6 for eight in ten. Such cells' Young's moduli average about a fifth under the measured ones, so the speeds are probably a tenth low.", "longitudinal_and_transverse_speeds_km_per_s": [4.85, 2.55], "at_300_k_w_per_m_k": 0.92, "at_high_temperature_w_per_m_k": 1.0}, "thermodynamics": {"method": "Our harmonic sums over the same r²SCAN+rVV10 modes of our DFT code, at constant volume.", "known_error": "They weren't checked against measurements. They leave out anharmonicity, expansion, the glass transition and the configurational entropy.", "heat_capacity_j_per_g_k": {"100 K": 0.109, "150 K": 0.158, "200 K": 0.198, "250 K": 0.228, "300 K": 0.251, "400 K": 0.28, "500 K": 0.297, "600 K": 0.307}, "vibrational_entropy_at_300_k_j_per_k_and_mole_of_atoms": 20.5, "zero_point_energy_mev_per_atom": 68.8}, "vibrations": {"method": "Our sums over the same harmonic r²SCAN+rVV10 modes and Allen–Feldman diffusivities of our DFT code, with the cells pooled. A participation ratio is 1 where all atoms share a mode's energy equally.", "known_error": "They weren't checked against measurements. In four cells of various glasses, VASP's wavenumbers agreed within about 5 cm⁻¹ (root mean square). So small a cell describes the lowest band poorly, and overstates a localised mode's participation ratio.", "columns": ["per cent of the modes", "their mean diffusivity in mm²/s", "per cent of the conductivity at 300 K", "their mean participation ratio at Γ", "per cent of the infrared intensity at Γ, by the Born charges of every cell"], "by_wavenumber_per_cm": {"0 to 50": [1.9, 0.794, 6.2, 0.18, 0.1], "50 to 100": [9.1, 0.446, 16.2, 0.24, 0.9], "100 to 150": [11.6, 0.364, 16.5, 0.26, 1.4], "150 to 200": [9.2, 0.331, 11.6, 0.29, 2.3], "200 to 250": [7.3, 0.218, 5.9, 0.29, 4.6], "250 to 300": [5.2, 0.217, 4.0, 0.26, 11.6], "300 to 350": [5.8, 0.267, 5.1, 0.27, 14.7], "350 to 400": [5.8, 0.333, 6.1, 0.29, 13.2], "400 to 450": [6.4, 0.343, 6.4, 0.3, 11.3], "450 to 500": [6.7, 0.325, 5.8, 0.3, 12.2], "500 to 550": [6.7, 0.303, 5.0, 0.29, 8.5], "550 to 600": [5.7, 0.277, 3.6, 0.28, 7.1], "600 to 650": [4.7, 0.276, 2.6, 0.26, 3.7], "650 to 700": [3.9, 0.305, 2.2, 0.27, 2.7], "700 to 750": [3.8, 0.296, 1.8, 0.24, 2.0], "750 to 800": [3.2, 0.195, 0.9, 0.16, 1.8], "800 to 850": [2.0, 0.104, 0.3, 0.09, 1.3], "850 to 900": [0.7, 0.051, 0.0, 0.04, 0.5], "900 to 950": [0.1, 0.002, 0.0, 0.02, 0.0], "950 to 1000": [0.1, 0.015, 0.0, 0.01, 0.2]}}, "dielectric_response": {"method": "Perturbation theory in r²SCAN+rVV10 by our DFT code, on a shifted 2×2×2 mesh, with the ions' part from the harmonic modes at Γ. One soft mode can dominate that part in a cell, so these are medians over every cell.", "known_error": "These weren't themselves checked against measurements. In 356 oxide cells both constants were a median 2% above those of a method in VASP, whose static constant erred by about 25% against measured oxides. That one was 1.6 to 1.8 times too high for five of nine films with much La or Zr, and only 0.4 to 0.6 of the four highest measured constants, those of Nb₂O₅, SrTa₂O₆, LaLuO₃ and a bismuth borate.", "electronic_dielectric_constant": 5.98, "static_dielectric_constant": 25.8, "mean_born_charges_e": {"Al": 2.96, "Hf": 4.88, "N": -3.31, "O": -2.71}}, "notes_on_the_results": {"remarks": ["1 of the 6 melts ended with crystallites or stacked layers, and is left out."]}, "run_times": ["r²SCAN+rVV10 relaxation, perturbation theory with a field and Allen–Feldman sums in our DFT code, 5 runs (98 to 103 atoms): 858 to 1,056 s each on 16 vCPUs (AMD EPYC)."]}